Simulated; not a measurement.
{"title": "H* + H* → H₂(g), at two neighbouring rebonded atoms at a step's foot (Si–H and Si–H) on Si(001)-2×1 with rebonded SB steps", "sort": "recombinative desorption", "process": "epitaxy on Si from the vapour, or its doping, pretreatment or contamination", "equation": "H* + H* → H₂(g)", "surface": "Si(001)-2×1 with rebonded SB steps: a strip of the top layer, three dimers long, that repeats every eight surface spacings. The steps cross its dimer rows, and the lower terrace's first atoms are bonded to their edges. It is clean but for the reacting site. The site is two neighbouring rebonded atoms at a step's foot (Si and Si), which each bear H. In the equation, * marks a group on the surface.", "series": [{"series": "recombinative desorption, as the face changes (reaction: H* + H* → H₂(g); crystal: Si; cover of the other sites: none)", "what_changes": "the face", "here": "(001)-2×1 with rebonded SB steps, at two neighbouring rebonded atoms at a step's foot (Si–H and Si–H)"}, {"series": "recombinative desorption, as the reaction changes (crystal: Si; face: (001)-2×1 with rebonded SB steps; cover of the other sites: none; site: two neighbouring rebonded atoms at a step's foot)", "what_changes": "the reaction", "here": "H* + H* → H₂(g), at two neighbouring rebonded atoms at a step's foot (Si–H and Si–H)"}, {"series": "recombinative desorption, as the cover of the other sites changes (reaction: H* + H* → H₂(g); crystal: Si; face: (001)-2×1 with rebonded SB steps; at two neighbouring rebonded atoms at a step's foot (Si–H and Si–H))", "what_changes": "the cover of the other sites", "here": "none"}, {"series": "recombinative desorption, as the site changes (reaction: H* + H* → H₂(g); crystal: Si; face: (001)-2×1 with rebonded SB steps; cover of the other sites: none)", "what_changes": "the site", "here": "at two neighbouring rebonded atoms at a step's foot (Si–H and Si–H)"}, {"series": "recombinative desorption, as the site's atoms change (reaction: H* + H* → H₂(g); crystal: Si; face: (001)-2×1 with rebonded SB steps; cover of the other sites: none; site: two neighbouring rebonded atoms at a step's foot)", "what_changes": "the site's atoms", "here": "at two neighbouring rebonded atoms at a step's foot (Si–H and Si–H)"}], "method": {"slab": "The slab has 7 atomic layers, and was built at the bulk's r²SCAN+rVV10 lattice constants. Its lowest two layers are held, as is the underside's ending of H. The top's reconstruction and cover were chosen, and weren't tested against others. For this record DFT relaxed all but the 128 held atoms of the slab's 270 (Si₂₀₄H₆₆), in a periodic cell of 15.37 by 30.75 Å at 90° (4.73 nm²) that is 22.5 Å high.", "dft": "Plane-wave PAW DFT in our DFT code, with a cutoff of 510 eV (around which the plane waves fade out), the single k-point (0.25, 0.25), Gaussian smearing of 0.02 eV and a dipole correction. Each gas is one molecule in a box, at the same cutoff. Structures were converged on r²SCAN+rVV10's own forces, to 0.03 eV/Å unless a doubt says otherwise, by our optimiser, in which a learned potential only chooses the next point. Each energy is then a single point with a search for lower electronic states, magnetic ones included. The values in HSE06-D3(BJ), rev-vdW-DF2 and RPBE are such single points on r²SCAN+rVV10's structures, and not those methods' own minima or saddles. RPBE has no dispersion term, so can put a state that dispersion binds, as it does a large adsorbed molecule, far too high.", "search": "Paths were searched with the potential PET-MAD (PET-MAD-S 1.6, learned from r²SCAN without spin), with D3(BJ) added. From 1 choice of reacting atoms it relaxed 96 poses with the bonds half made, tried to climb from 2 of them to saddles, and drove the bonds from 10 other starts, and found 12 paths, repeats included. One of the lowest paths was then tried in DFT. A lower path, or another reaction altogether, may exist.", "zero_point_terms": "They are harmonic, from the vibrations of 9 atoms at and around the reacting bonds, with all the others held. Each is for r²SCAN+rVV10's own states, and needn't suit a method whose value is between others.", "warnings": "The optimiser's points go through the program's interface for dynamics, which can warn of a trajectory's energy whenever the search jumps to an unrelated structure. A real change of electronic state at a given structure shows against its single point, and is then listed as a doubt."}, "known_errors": ["This sort of step missed our check against measurements. Against 6 measured barriers to the desorption of H₂ from Si, Ge and diamond, and of HCl and HBr from Ge, with zero-point terms added and the lowest of our mechanisms for each, r²SCAN+rVV10 was off by 0.33 eV on average (15% of their mean size), and too high in 4. On the same structures the error was 0.34 eV (15%) in HSE06-D3(BJ), 0.43 eV (19%) in rev-vdW-DF2, 0.49 eV (21%) in RPBE. Of 8 differences over 0.3 eV between those cases, r²SCAN+rVV10 had the right sign in 8, and was off by 0.63 eV (39%) on average. Most of the references rest on desorption peaks with an assumed prefactor, and are uncertain by about 15%. The largest misses, on diamond, are each for one mechanism. ", "In 94 random steps of this kind, a second search with two to four times the tries found a path more than 0.1 eV lower, or one with no barrier, in 6, where barriers averaged 1.0 eV. Six slower ones hadn't ended, and neither search can find a mechanism that wasn't among its routes.", "On our structures, mostly of non-metals, VASP's single points repeated 133 of r²SCAN+rVV10's barriers to 0.008 eV on average (1% of their mean size), and 159 reaction energies to 0.012 eV (1%). A finer k-mesh moved such values by under 0.01 eV on average (under 1%), and by 0.17 eV at most.", "Energies are electronic ones, extrapolated to no smearing, with no zero-point, thermal or entropy terms and no spin–orbit coupling. They hold for this slab and coverage, and the slab's size wasn't varied for this case."], "doubts": ["Some of these results are doubtful; see the notes after them."], "reacting_bonds": {"site_and_mechanism": "the two groups join and leave", "bonds_to_form": ["H269–H270"], "bonds_to_break": ["Si23–H269", "Si24–H270"]}, "outcome": "No saddle was found. The atoms were dragged into the product's bonding, and fell out of it when they were let go. So as far as it was followed, the step needs only the rise to the products apart. The rest of the way to the gas wasn't calculated.", "values": [{"quantity": "rise with no saddle, with further reactions", "definition": "The energy of the products apart less that of the surface before the step. r²SCAN+rVV10 found no saddle on the way. The other methods didn't test for one. It isn't that of the equation as written, since other bonds have changed too (in the surface after the step, Si2–Si57 parted).", "eV": {"r²SCAN+rVV10": 2.3, "HSE06-D3(BJ)": 2.28, "rev-vdW-DF2": 1.99, "RPBE": 1.86}, "agreement": "The slab's 3 methods with dispersion span 0.31 eV, or 13% of r²SCAN+rVV10's value.", "zero_point_term_to_add_eV": {"r²SCAN+rVV10": -0.17}}, {"quantity": "reaction energy, with further reactions", "definition": "The energy of the products apart less that of the surface before the step. It's negative where the step releases energy. The surface after is the lowest of 3 relaxed forms. It isn't that of the equation as written, since other bonds have changed too (in the surface after the step, Si2–Si57 parted).", "eV": {"r²SCAN+rVV10": 2.3, "HSE06-D3(BJ)": 2.28, "rev-vdW-DF2": 1.99, "RPBE": 1.86}, "agreement": "The slab's 3 methods with dispersion agree on the sign, and span 0.31 eV, or 13% of r²SCAN+rVV10's value. RPBE, without dispersion, has the same sign as r²SCAN+rVV10.", "zero_point_term_to_add_eV": {"r²SCAN+rVV10": -0.17}}], "notes": ["HSE06-D3(BJ)'s values are less sure, since the program warned of the surface before the step and the surface after the step (dispersion reference change).", "In HSE06-D3(BJ) the atoms' moments differ much from r²SCAN+rVV10's in the surface before the step.", "In rev-vdW-DF2 the atoms' moments differ much from r²SCAN+rVV10's in the surface before the step.", "In RPBE the atoms' moments differ much from r²SCAN+rVV10's in the surface before the step."], "states": {"about": "All of these are r²SCAN+rVV10's, unless a key names another method. An atom's number is its place in the cell, and a bonded neighbour is any atom within about 1.3 times the sum of the covalent radii, which at a saddle can be a mere contact. Energies count from the surface before the step, with any arriving gas far away. Stiff vibrations are the harmonic ones above 1300 cm⁻¹, of the atoms around the reacting bonds alone. Bader's charges are left out where their basins were doubtful, and on a slab with covalent bonds between like atoms, where their signs can mislead. Löwdin's are on another scale, and are too positive by the electrons that their orbitals miss, as their mean shows. Atoms' moments are Hirshfeld's. A slab's gap and edges are those of the whole thin slab at its k-points, surface states and underside included, so they aren't the material's own. Those points omit Γ, so they can overstate even the slab's gap, and serve only to compare states. Where a molecule has no bound empty level, its LUMO is a state of its box. The dipole is the whole cell's, and is positive where its positive end is on top.", "in_order": [{"state": "the surface before the step", "is": "a minimum", "energy_eV": 0.0, "lengths_Å": {"H269–H270": 3.8, "Si23–H269": 1.49, "Si24–H270": 1.49}, "stiff_vibrations_per_cm": [2161, 2164], "bonded_neighbours_Å": {"Si23": "H269 1.49, Si55 2.38, Si54 2.39, Si27 2.48", "Si24": "H270 1.49, Si55 2.39, Si56 2.40, Si28 2.49", "H269": "Si23 1.49", "H270": "Si24 1.49"}, "loewdin_charges_e": {"Si23": 0.18, "Si24": 0.18, "H269": -0.04, "H270": -0.04, "mean of all atoms": 0.04}, "moments_muB": {"cell": 0.0, "Si21": -0.25, "Si22": 0.18, "Si8": -0.15, "Si7": 0.12}, "gap_eV": {"r²SCAN+rVV10": 0.37, "HSE06-D3(BJ)": 0.67}, "band_edges_from_the_vacuum_eV": {"r²SCAN+rVV10": {"highest_filled": -5.03, "lowest_empty": -4.66}, "HSE06-D3(BJ)": {"highest_filled": -5.13, "lowest_empty": -4.46}}, "dipole_e_Å": -0.29}, {"state": "the path's start", "is": "a minimum", "energy_eV": 0.0, "lengths_Å": {"H269–H270": 3.79, "Si23–H269": 1.49, "Si24–H270": 1.49}}, {"state": "the path's end", "is": "no minimum, but the point to which the atoms were dragged", "energy_eV": 2.33, "lengths_Å": {"H269–H270": 0.75, "Si23–H269": 3.79, "Si24–H270": 3.05}}, {"state": "the surface after the step", "is": "a minimum", "bonded_neighbours_Å": {"Si23": "Si55 2.41, Si54 2.42, Si27 2.52", "Si24": "Si56 2.35, Si55 2.35, Si28 2.47"}, "loewdin_charges_e": {"Si23": -0.1, "Si24": 0.2, "mean of all atoms": 0.04}, "gap_eV": {"r²SCAN+rVV10": 0.39, "HSE06-D3(BJ)": 0.66}, "band_edges_from_the_vacuum_eV": {"r²SCAN+rVV10": {"highest_filled": -5.06, "lowest_empty": -4.66}, "HSE06-D3(BJ)": {"highest_filled": -5.15, "lowest_empty": -4.49}}, "dipole_e_Å": -0.39, "other_bonds_since_the_reactants": "Si1–Si57, Si9–Si69 and Si11–Si71 formed, and Si2–Si57, Si10–Si69 and Si12–Si71 parted"}, {"state": "the leaving gas", "is": "a molecule of H₂", "lengths_Å": {"H269–H270": 0.74}, "stiff_vibrations_per_cm": [4431], "bonded_neighbours_Å": {"H269": "H270 0.74", "H270": "H269 0.74"}, "loewdin_charges_e": {"H269": 0.04, "H270": 0.04, "mean of all atoms": 0.04}, "homo_lumo_gap_eV": {"r²SCAN+rVV10": 10.91, "HSE06-D3(BJ)": 11.49}}]}, "structures": {"about": "Positions in Å of the reacting groups and the atoms that hold them, with the vacuum along +z. The slab is periodic in its plane, so two bonded atoms may be printed a cell apart. The minima and saddles are r²SCAN+rVV10's.", "the path's start": "Si23 7.70 10.49 13.70; Si24 11.52 10.61 13.73; Si27 7.72 12.97 13.58; Si28 11.46 13.10 13.58; Si54 5.71 9.83 12.54; Si55 9.63 9.80 12.50; Si56 13.43 9.83 12.52; H269 7.72 10.03 15.12; H270 11.52 10.09 15.12", "the surface after the step": "Si23 7.72 10.44 13.99; Si24 11.54 10.70 13.35; Si27 7.73 12.93 13.62; Si28 11.50 13.16 13.57; Si54 5.88 9.81 12.55; Si55 9.53 9.79 12.54; Si56 13.56 9.81 12.55"}, "notes_on_the_results": {"doubts": ["Each slab's structure was made without spin, and wasn't made again where a single point found a lower state, to keep the steps buckled. ", "By the surface after the step, Si1–Si57, Si9–Si69 and Si11–Si71 formed, and Si2–Si57, Si10–Si69 and Si12–Si71 parted too. The equation doesn't show that, and the energies include it.", "The single point of the surface before the step has a force of 0.14 eV/Å, where the run that made its structure had 0.02. That run had no spin, and the single point has moments.", "The single point of the path's start has a force of 0.14 eV/Å, where the run that made its structure had 0.01. That run had no spin, and the single point has moments."]}, "run_times": ["relaxations with the learned potential PET-MAD and D3(BJ) (270 atoms): 128 s on 8 vCPUs (AMD EPYC).", "r²SCAN+rVV10 relaxation in our DFT code, with the learned potential PET-MAD choosing the steps, 6 runs (268 to 270 atoms): 279 to 831 s each on 16 vCPUs (AMD EPYC, Intel Xeon).", "a run of our DFT code that needed more memory, 9 runs (268 to 270 atoms): 303 to 1,215 s each on 16 vCPUs (AMD EPYC, Intel Xeon).", "r²SCAN+rVV10 single point in our DFT code, with a search for lower electronic states, 8 runs (268 to 270 atoms): 574 to 7,632 s each on 32 vCPUs (AMD EPYC, Intel Xeon).", "search for the step's paths with the learned potential PET-MAD and D3(BJ) (270 atoms): 1,371 s on 16 vCPUs (AMD EPYC).", "r²SCAN+rVV10 search for saddles and their ends in our DFT code, with the learned potential PET-MAD choosing the steps (270 atoms): 5,028 s on 16 vCPUs (Intel Xeon).", "r²SCAN+rVV10 relaxation of a molecule in our DFT code, with the learned potential PET-MAD choosing the steps (2 atoms): 29 s on 8 vCPUs (Intel Xeon).", "r²SCAN+rVV10 single point of a molecule in our DFT code, with a search for lower electronic states (2 atoms): 31 s on 8 vCPUs (Intel Xeon).", "rev-vdW-DF2 single point of a molecule in our DFT code, with a search for lower electronic states (2 atoms): 17 s on 8 vCPUs (Intel Xeon).", "RPBE single point of a molecule in our DFT code, with a search for lower electronic states (2 atoms): 11 s on 8 vCPUs (Intel Xeon).", "HSE06-D3(BJ) single point of a molecule in our DFT code, with a search for lower electronic states (2 atoms): 21 s on 8 vCPUs (Intel Xeon).", "rev-vdW-DF2 single point in our DFT code, with a search for lower electronic states, 2 runs (268 to 270 atoms): 363 to 983 s each on 16 vCPUs (AMD EPYC, Intel Xeon).", "RPBE single point in our DFT code, with a search for lower electronic states, 2 runs (268 to 270 atoms): 319 to 615 s each on 16 vCPUs (AMD EPYC).", "HSE06-D3(BJ) single point in our DFT code, with a search for lower electronic states, 2 runs (268 to 270 atoms): 2,402 to 5,899 s each on 32 vCPUs (AMD EPYC 9755, Intel Xeon).", "r²SCAN+rVV10 force constants by finite differences in our DFT code, 2 runs (268 to 270 atoms): 1,538 to 1,619 s each on 16 vCPUs (AMD EPYC, Intel Xeon).", "r²SCAN+rVV10 force constants by finite differences in our DFT code (2 atoms): 46 s on 8 vCPUs (Intel Xeon)."]}